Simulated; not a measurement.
{"material": "amorphous HfSiO₄", "defect": "Ba in place of Hf", "method": "These results are calculated by density functional theory, in the hybrid HSE06 unless a key names another functional. The film is modelled by 6 periodic cells, with no surface, which were chosen from 8 for a low energy, a wide gap and few dangling bonds. First the learned potential PET-MAD-S 1.6 quenched them from the melt at about 70 K/ps, with springs to keep hot anions from pairing. r²SCAN then aged each by keeping whichever of over 100 local disturbances lowered it, and r²SCAN+rVV10 relaxed it to zero stress. Plain r²SCAN then relaxed its atoms once more. Each site is a random Hf atom of a cell. The film only relaxes about the defect, and isn't melted or annealed with it, so an impurity that was there during growth may be bonded otherwise. Our plane-wave PAW DFT code relaxed each charge at fixed volume and spin, first in r²SCAN (500 eV) from distorted starts and from the neighbouring charges' structures, and then in HSE06 (450 eV) from the best of those, at Γ. Spin–orbit coupling and zero-point motion are left out. Charged cells have Kumagai and Oba's correction, and vertical levels that of Gake et al., both in our own code, with the film's dielectric constants from perturbation theory in r²SCAN, at Γ in one to three of its cells.", "known_error": "In our tests, mostly on vacancies, H and main-group guests in oxides and nitrides, a site's thermodynamic level in HSE06 moved by 0.05 eV in VASP at the same structures (root mean square), by 0.2 in a cell four times as large, and by 0.2 with 60% more starts, which moved a mean of six sites by 0.1. Most hardly moved, and a few by 1 eV or more. Those starts moved HSE06's vertical levels by 0.4 eV, and formation energies in both HSE06 and r²SCAN by 0.2, apart from two sites in Si₃N₄. Where we compared them, HSE06's gaps of such cells lay from about 1.5 eV under measured ones (SiO₂ and AlN) to about 1 over (Nb₂O₅), so whether a level near an edge is in a real film's gap isn't settled.", "check_against_measurements": "In HSE06, eleven vertical levels in amorphous oxides were 0.9 eV from measured absorption, photoemission and detrapping energies (root mean square), which misses our bar of 0.6, though an absorption also has the attraction that these leave out. The error in a change was 1.2 eV, against 2.1 for predicting none. HSE06's thermodynamic levels in two silicate glasses failed against redox potentials in melts: under 80% of pairs were in order, and changes were worse than predicting none. A melt compensates each charge and these cells don't, and the errors follow the defect's charge, by about 1 eV for each unit.", "definitions": "A level is the Fermi level at which two relaxed charges are equal in energy, whatever barrier lies between them. A vertical level keeps the atoms of its first charge, and has no attraction between electron and hole. Each method's edges are its own highest filled and lowest empty levels of the same cell with nothing added. They can be tail states, and they and the film's own traps can lie on the miscoordinated atoms that a fast quench leaves. U is the level at which a charge gains an electron less that at which it loses one. It is given only at sites where every carrier is on or beside the defect, and the spin on the Ba changes in both steps with no bond between anions made or broken, so its mean needn't be the difference of the mean levels. A carrier counts as spread if under about half of it lies in a sphere of 15 atoms' volume. So small a cell can't hold a shallow, hydrogen-like state. A state with no unpaired electron is spin-restricted. Each method has its own state of each charge, which is the lowest that it found, except that one with a spread carrier has to be 0.7 eV lower to count, and one with a carrier trapped elsewhere 0.5 eV. Charges that weren't tried can be lower, as the film itself can trap further carriers. A bond is any contact within 0.45 Å of the covalent radii's sum that no third atom bridges at over 80°. Formation energies have the Fermi level at the method's own valence edge, and exchange atoms with bcc Ba and hcp Hf. They leave out what the glass itself gained, where undoing the defect shows a gain. If the Ba held all the change, its formal valence would be the charge plus 4. An atom's spin or share is that in its Voronoi cell.", "charges_tried": ["0", "−1", "−2"], "site": "1 of 6", "place_angstrom": [3.5, 2.41, 3.36], "bonds_of_the_Hf_that_was_there_in_r2scan": "O at 1.93, O at 1.96, O at 1.98, O at 2.08, O at 2.21, O at 2.73 Å", "the_host_cells_atoms_by_number_of_bonds_in_r2scan": {"Hf": {"5": 2, "6": 12, "7": 2, "8": 2}, "O": {"2": 36, "3": 31, "4": 5}, "Si": {"4": 17, "5": 1}}, "structure_before_relaxing_made_from_the_r2scan_host": {"lattice_angstrom": [[11.572, 0.355, 0.356], [0.357, 11.033, -0.283], [0.352, -0.285, 11.253]], "positions_angstrom": {"Hf1": [3.25, 3.2, 6.67], "Hf2": [8.77, 5.44, 6.01], "Hf3": [0.59, 6.2, 6.61], "Hf4": [2.67, 8.62, 6.15], "Hf5": [2.84, 6.57, 9.41], "Hf6": [0.67, 9.71, -0.12], "Hf7": [0.32, 1.63, 1.77], "Hf8": [6.57, 3.13, 6.55], "Hf9": [3.47, 0.75, 0.31], "Hf10": [0.49, 3.52, 4.79], "Hf11": [5.27, 6.72, 6.67], "Hf12": [10.59, 7.65, 10.1], "Hf13": [1.68, 0.74, 9.2], "Hf14": [11.48, 4.37, 10.07], "Hf15": [1.31, 0.48, 5.88], "Hf16": [6.05, 4.79, 9.26], "Hf17": [9.54, 1.51, 6.75], "O18": [0.95, 11.45, 3.17], "O19": [2.25, 2.2, 5.0], "O20": [1.36, 9.3, 1.7], "O21": [9.23, 7.22, 6.86], "O22": [10.44, 0.63, 1.52], "O23": [2.72, 4.37, 1.02], "O24": [3.57, 7.61, -0.39], "O25": [12.03, 2.6, 9.55], "O26": [6.79, 7.86, 6.3], "O27": [2.51, 6.87, 7.48], "O28": [1.27, 7.74, 10.05], "O29": [8.77, 8.81, 4.76], "O30": [7.35, 1.3, 6.93], "O31": [4.82, 6.25, 8.56], "O32": [0.79, 5.78, 1.98], "O33": [4.19, 7.6, 5.08], "O34": [7.98, 6.93, 1.69], "O35": [8.7, 7.55, 10.51], "O36": [-0.24, 2.93, 3.08], "O37": [8.14, 6.01, 4.29], "O38": [10.87, 5.4, 5.78], "O39": [4.35, 8.7, 7.47], "O40": [11.38, 2.32, 6.17], "O41": [5.96, 10.83, 7.88], "O42": [2.33, 1.64, 7.45], "O43": [4.88, 3.63, 7.69], "O44": [1.59, -0.82, 7.57], "O45": [10.54, 9.04, 8.75], "O46": [7.94, 2.31, 10.97], "O47": [0.63, 8.27, 6.69], "O48": [7.37, 4.51, 2.29], "O49": [1.61, 0.21, 11.35], "O50": [9.88, 5.38, 2.55], "O51": [4.13, 5.16, 5.46], "O52": [1.75, 9.58, 4.54], "O53": [8.53, -0.8, 2.84], "O54": [9.13, 0.39, 5.13], "O55": [3.86, 10.68, 9.33], "O56": [8.26, 9.83, 7.06], "O57": [7.31, 3.33, 8.68], "O58": [2.26, 4.65, 9.83], "O59": [8.8, 3.46, 6.42], "O60": [4.78, 4.02, 10.45], "O61": [3.35, 6.24, 2.9], "O62": [3.01, 2.12, 10.37], "O63": [1.59, 4.37, 6.51], "O64": [11.44, 6.11, 8.83], "O65": [4.05, 9.95, 0.64], "O66": [9.31, 1.62, 8.73], "O67": [11.15, 5.99, 11.46], "O68": [11.04, 9.53, 3.81], "O69": [12.18, 10.65, 9.55], "O70": [4.76, 1.98, 5.74], "O71": [7.08, 1.96, 2.25], "O72": [11.33, 11.1, 6.94], "O73": [7.05, 5.64, 10.69], "O74": [2.15, 4.15, 3.54], "O75": [9.59, 4.01, 9.84], "O76": [5.38, 1.24, 0.36], "O77": [3.33, -0.32, 5.83], "O78": [6.33, 10.63, 5.29], "O79": [10.3, 9.41, 0.4], "O80": [6.86, 3.3, 4.59], "O81": [6.02, 8.14, 0.68], "O82": [4.99, 3.48, 2.77], "O83": [5.7, 8.91, 9.7], "O84": [4.37, 0.65, 3.6], "O85": [2.46, 1.77, 1.84], "O86": [7.9, 0.17, 0.53], "O87": [1.85, 6.72, 5.0], "O88": [11.48, 3.96, 0.87], "O89": [6.81, 5.27, 6.91], "Si90": [6.59, 3.31, 3.01], "Si91": [7.07, 10.86, 6.71], "Si92": [3.26, 3.67, 10.72], "Si93": [2.26, 5.2, 2.3], "Si94": [9.12, -0.37, 1.41], "Si95": [0.91, 9.81, 3.16], "Si96": [11.12, 5.43, 1.56], "Si97": [4.96, 9.76, 8.54], "Si98": [8.31, 8.41, 6.26], "Si99": [9.52, 10.05, 4.04], "Si100": [4.74, 8.7, -0.11], "Si101": [7.26, 7.19, 0.26], "Si102": [11.75, 9.94, 8.05], "Si103": [6.94, 1.49, 0.7], "Si104": [8.58, 2.77, 9.56], "Si105": [3.35, 6.29, 4.53], "Si106": [4.61, 0.39, 5.17], "Si107": [8.31, 5.74, 2.7], "Ba108": [3.5, 2.41, 3.36]}}, "gap_in_hse06_ev": 5.88, "gap_in_r2scan_ev": 4.72, "levels": [{"charges": "0/−1", "above_valence_edge_in_hse06_ev": 2.15, "below_conduction_edge_in_hse06_ev": 3.73, "above_valence_edge_in_r2scan_ev": 1.06, "notes_on_hse06": ["Here the spin changes on the atoms beside the Ba, and hardly on the Ba itself."]}, {"charges": "−1/−2", "above_valence_edge_in_hse06_ev": 2.22, "below_conduction_edge_in_hse06_ev": 3.66, "above_valence_edge_in_r2scan_ev": 1.42, "notes_on_hse06": ["Here the spin changes on the atoms beside the Ba, and hardly on the Ba itself."]}], "vertical_levels": [{"from_charge": "−1", "to_charge": "0", "above_valence_edge_in_hse06_ev": 0.36, "below_conduction_edge_in_hse06_ev": 5.52}, {"from_charge": "−1", "to_charge": "−2", "above_valence_edge_in_hse06_ev": 3.64, "below_conduction_edge_in_hse06_ev": 2.23}, {"from_charge": "−2", "to_charge": "−1", "above_valence_edge_in_hse06_ev": 1.09, "below_conduction_edge_in_hse06_ev": 4.79}], "states_in_hse06": [{"charge": "0", "unpaired_electrons": 0, "carriers": "on or beside the defect", "lowest_of_the_charges_tried_at_fermi_levels": "below 2.15 eV", "formation_energy_in_r2scan_ev": 6.26, "bonds_of_the_added_Ba": "O at 2.52, O at 2.53, O at 2.60, O at 2.61, O at 2.62, O at 2.66, O at 2.87, O at 3.17, O at 3.19 Å", "new_bonds_between_anions": ["O48–O82 at 1.44 Å"], "other_minima": [{"uncorrected_energy_over_this_in_hse06_ev": 0.51, "unpaired_electrons": 2}, {"uncorrected_energy_over_this_in_hse06_ev": 1.52, "unpaired_electrons": 0}], "unpaired_electrons_tried_in_either_method": [0, 2], "starts": {"HSE06": 3, "r²SCAN": 16}, "largest_force_ev_per_angstrom": 0.016, "relaxed_positions_of_atoms_that_moved_over_0.15_angstrom": {"Hf3": [0.48, 6.14, 6.74], "Hf4": [2.49, 8.6, 6.3], "Hf6": [1.0, 9.53, -0.18], "Hf8": [6.66, 3.13, 6.72], "Hf9": [3.53, 0.97, 0.31], "Hf12": [10.48, 7.57, 10.28], "Hf13": [1.69, 0.64, 9.0], "Hf15": [1.71, 0.63, 5.54], "Hf16": [5.95, 4.93, 9.19], "O18": [1.15, 11.42, 3.17], "O19": [2.31, 2.55, 4.94], "O22": [10.62, 0.6, 1.49], "O23": [2.6, 4.62, 1.14], "O24": [3.16, 8.35, -0.59], "O26": [6.77, 7.87, 6.09], "O28": [1.15, 7.48, 10.04], "O31": [4.96, 6.57, 8.54], "O32": [0.55, 6.08, 1.73], "O33": [4.02, 7.67, 5.14], "O34": [7.46, 6.73, 1.89], "O35": [8.6, 7.55, 10.88], "O37": [7.92, 5.78, 4.36], "O39": [4.31, 8.83, 7.41], "O40": [11.5, 2.16, 6.16], "O42": [2.48, 1.73, 7.4], "O43": [4.84, 3.81, 7.75], "O44": [1.81, -0.56, 7.22], "O45": [10.2, 8.97, 8.94], "O46": [8.07, 2.23, 11.0], "O47": [0.55, 8.25, 6.98], "O48": [7.73, 4.14, 2.21], "O49": [1.75, 0.16, 11.18], "O50": [9.77, 5.49, 2.62], "O51": [4.0, 5.23, 5.32], "O52": [1.92, 9.56, 4.55], "O53": [8.73, -0.89, 2.77], "O55": [3.92, 10.88, 9.25], "O57": [7.15, 3.29, 8.81], "O58": [1.9, 4.73, 9.95], "O59": [8.84, 3.51, 6.64], "O60": [4.27, 4.96, 10.33], "O61": [3.13, 6.49, 2.9], "O62": [3.33, 2.44, 10.47], "O63": [1.5, 4.41, 6.65], "O64": [11.21, 6.07, 8.87], "O65": [4.25, 10.2, 0.73], "O67": [10.8, 5.85, 11.43], "O68": [11.18, 9.55, 3.89], "O69": [12.34, 10.4, 9.4], "O70": [4.95, 2.19, 5.85], "O71": [7.72, 1.61, 2.21], "O72": [11.01, 10.9, 7.12], "O74": [1.7, 4.67, 3.62], "O76": [5.56, 1.31, 0.53], "O77": [3.55, 0.22, 4.86], "O78": [6.42, 10.77, 5.21], "O79": [10.55, 9.36, 0.42], "O80": [7.27, 2.93, 4.75], "O81": [5.65, 7.94, 0.55], "O82": [6.36, 3.77, 2.47], "O83": [5.71, 9.09, 9.68], "O84": [5.55, 1.4, 3.5], "O86": [8.11, 0.01, 0.39], "O87": [1.68, 6.86, 5.14], "Si90": [6.88, 2.37, 3.32], "Si92": [3.08, 3.96, 10.8], "Si93": [1.93, 5.55, 2.3], "Si94": [9.34, -0.42, 1.37], "Si96": [10.94, 5.45, 1.54], "Si100": [4.64, 8.95, -0.16], "Si101": [7.03, 7.1, 0.35], "Si102": [11.36, 9.79, 8.2], "Si103": [7.17, 1.33, 0.67], "Si105": [3.13, 6.41, 4.55], "Si106": [5.0, 0.81, 4.93], "Si107": [8.17, 5.63, 2.79], "Ba108": [3.93, 3.41, 3.1]}}, {"charge": "−1", "unpaired_electrons": 1, "carriers": "on or beside the defect", "lowest_of_the_charges_tried_at_fermi_levels": "above 2.15 eV and below 2.22 eV", "formation_energy_in_r2scan_ev": 7.31, "correction_included_in_hse06_ev": 0.17, "bonds_of_the_added_Ba": "O at 2.42, O at 2.52, O at 2.67, O at 2.72, O at 2.80, O at 2.84, O at 2.85, O at 2.94, O at 3.16, O at 3.17 Å", "atoms_with_most_spin": [{"atom": "O82", "spin": 0.88, "from_the_added_atom_angstrom": 2.7, "bonds": "Si at 1.68, Ba at 2.67 Å"}], "other_minima": [{"uncorrected_energy_over_this_in_hse06_ev": 0.15, "unpaired_electrons": 1}], "unpaired_electrons_tried_in_either_method": [1], "starts": {"HSE06": 4, "r²SCAN": 12}, "largest_force_ev_per_angstrom": 0.03, "relaxed_positions_of_atoms_that_moved_over_0.15_angstrom": {"Hf7": [0.38, 1.5, 1.94], "Hf9": [3.36, 0.67, 0.49], "Hf12": [10.51, 7.69, 9.98], "O18": [0.83, 11.38, 3.34], "O23": [2.88, 4.31, 1.11], "O32": [1.16, 6.18, 1.5], "O34": [8.03, 6.64, 1.62], "O37": [8.29, 6.01, 4.26], "O46": [7.83, 2.25, 10.83], "O48": [8.62, 4.18, 2.47], "O50": [10.36, 6.06, 2.69], "O59": [8.75, 3.42, 6.27], "O61": [3.5, 6.27, 2.88], "O67": [11.11, 6.2, 11.35], "O71": [7.06, 2.11, 2.14], "O73": [7.03, 5.48, 10.69], "O74": [1.87, 4.51, 3.5], "O76": [5.27, 1.3, 0.46], "O80": [6.78, 3.38, 4.43], "O82": [6.05, 4.58, 2.39], "O84": [4.59, 0.5, 3.52], "O85": [2.36, 1.62, 1.93], "O88": [11.53, 4.29, 0.88], "Si90": [7.23, 3.51, 2.9], "Si93": [2.32, 5.35, 2.22], "Si96": [11.34, 5.81, 1.44], "Si101": [7.27, 7.03, 0.23], "Si107": [8.78, 5.79, 2.74], "Ba108": [4.17, 2.86, 3.18]}}, {"charge": "−2", "unpaired_electrons": 0, "lowest_of_the_charges_tried_at_fermi_levels": "above 2.22 eV", "formation_energy_in_r2scan_ev": 8.74, "correction_included_in_hse06_ev": 0.75, "bonds_of_the_added_Ba": "O at 2.45, O at 2.49, O at 2.59, O at 2.79, O at 2.84, O at 2.84, O at 2.84, O at 2.92, O at 3.09 Å", "unpaired_electrons_tried_in_either_method": [0], "starts": {"HSE06": 2, "r²SCAN": 9}, "largest_force_ev_per_angstrom": 0.018, "relaxed_positions_of_atoms_that_moved_over_0.15_angstrom": {"Hf7": [0.4, 1.51, 1.94], "Hf9": [3.41, 0.71, 0.53], "O18": [0.84, 11.39, 3.34], "O32": [1.1, 6.2, 1.53], "O34": [7.99, 6.6, 1.62], "O48": [8.61, 4.15, 2.58], "O50": [10.3, 6.07, 2.69], "O67": [11.09, 6.2, 11.35], "O71": [7.26, 1.97, 2.2], "O74": [1.86, 4.56, 3.53], "O76": [5.33, 1.3, 0.5], "O80": [6.82, 3.29, 4.45], "O82": [6.01, 4.3, 2.18], "O84": [4.56, 0.54, 3.5], "O85": [2.36, 1.66, 1.94], "O88": [11.5, 4.29, 0.89], "Si90": [7.15, 3.47, 2.84], "Si93": [2.29, 5.39, 2.23], "Si96": [11.29, 5.81, 1.46], "Si101": [7.26, 7.03, 0.23], "Si107": [8.72, 5.75, 2.76], "Ba108": [4.21, 2.98, 3.19]}}]}